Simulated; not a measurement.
{"material": "Au on AlGaN₂(10-10)", "family": "contacts to nitride semiconductors", "design": {"semiconductor": "AlGaN2", "face": "(10-10)", "contact": "Au"}, "name": "Au on AlGaN₂(10-10)", "semiconductor": "AlGaN2", "semiconductor_face": "(10-10)", "contact": "Au", "contact_structure": "fcc", "contact_space_group": "Fm-3m", "spin": "none, so any magnetic order is left out", "terminating_element": null, "segregated_element": null, "method": "Periodic cells of alternating semiconductor and contact, each with two interfaces and its own orientation of the contact, which takes the strain. The learned potential PET-MAD chose each cell's endings and arrangement. Our DFT code then relaxed all but the semiconductor's middle in r²SCAN (PAW, 480 eV). A barrier joins r²SCAN's Fermi level to the bulk's HSE06 band edges through the electrostatic potential in that middle, with spin–orbit coupling in the valence edge. It is the named face's, and the interface energy is the mean of that face's and the opposite one's. The interface energy is against the bulk semiconductor and the strained contact, whose strain energy is the learned potential's, at the chemical potentials given, which are in the middle of any range that is left free, and against the pure element for any added atoms. That with no reservoir has each cell at the potentials that favour it least, of those that the two crystals allow with the difference between the two mixed elements held as given. A relaxation has settled once its forces are under 0.12 eV/Å and the next step promises under 0.03 eV, or once they are under 0.35 eV/Å and two steps have gained under 0.03 eV.", "check_against_measurements": {"summary": "This method failed its comparison with measurements on such contacts. Against published electron barriers of 13 contacts on GaN and AlN, it was 1.16 eV off (root mean square), though studies of n-type and p-type layers differ by more than that among themselves. Within one study, the difference between two contacts was 1.00 eV off, which is worse than the 0.42 eV of predicting none. AlGaN₂, BN, most compounds and interface energies are unchecked. That comparison came before the search was made to favour stoichiometric faces, and a rerun of most of its cases was still worse than predicting none. The calculated gaps of GaN and AlN are 3.15 and 5.61 eV, against a measured 3.43 (Liu et al., MRS Proceedings) and 6.02 (Physical Review B 82, 075208, 2010). So these values are this method's, and aren't known to be a real contact's.", "properties": {}}, "notes": ["this face is nonpolar, but the ordered crystal's two sides differ, so the barrier is one side's, and is rough, as the potential's slope in the semiconductor's middle is followed in a straight line to the face", "every interface is clean and at 0 K; the search lets the outer 3 to 4 Å of each crystal mix, which for a reactive metal can take up most or all of the contact, as that may be only 11 Å thick", "the search is short and can miss the lowest arrangement, and the barriers have no image lowering or band bending", "the k-mesh is shifted to leave out the zone's centre, so states at a band's very edge aren't sampled; a negative barrier means that the Fermi level lies in the band, and its size is rough", "VASP supplied the band edges' small steps from the k-mesh to the true extrema, and the spin–orbit shift", "the two mixed elements' chemical potentials differ as the energies of formation of AlN and GaN do, or as nearly as the contact allows", "in choosing the cells, any more or less N than a stoichiometric face has was priced at whichever end of the semiconductor's range of chemical potentials favours it least", "AlGaN₂ is an ordered crystal, which stands for the alloy with equal parts"], "electron_barrier_eV": 2.21, "hole_barrier_eV": 1.98, "hse06_band_gap_eV": 4.18, "interface_energy_J_per_m2": 1.69, "interface_energy_with_no_reservoir_J_per_m2": 1.81, "values_are": "means over the cells", "cells_without_a_result": 0, "barrier_standard_error_eV": 0.19, "barrier_standard_error_is": "from the 0.27 eV by which such a contact's cells usually scatter", "chemical_potentials_against_the_elements_eV": {"Al": -2.6, "Ga": -0.65, "N": -0.65, "Au": 0.0}, "cells": [{"contact_face": "(311)", "contact_strains_percent": [-3.5, -5.7], "area_angstrom2": 64.1, "formula": "Al36Au48Ga38N72", "electron_barrier_eV": 2.22, "hole_barrier_eV": 1.96, "interface_energy_J_per_m2": 1.65, "rough_electron_barrier_at_the_opposite_face_eV": 1.61, "k_mesh": [4, 4, 1], "largest_force_eV_per_angstrom": 0.092, "relaxation_settled": true, "thickest_mixed_layer_angstrom": 0.1, "contact_atoms": 48, "contact_atoms_over_3.6_angstrom_from_the_semiconductors": 30, "structure_from_the_learned_potential": {"lattice_angstrom": [[-6.291, 0.0, 0.0], [-3.145, -10.195, 0.0], [1.232, 5.343, 39.157]], "species": ["Au", "Au", "Au", "Au", "Au", "Au", "Au", "Au", "Au", "Au", "Au", "Au", "Au", "Ga", "Ga", "Au", "Au", "Al", "N", "N", "N", "Al", "N", "Al", "Al", "Ga", "N", "N", "N", "Ga", "Ga", "Ga", "N", "N", "Al", "Al", "Al", "N", "N", "N", "Al", "N", "N", "N", "N", "Ga", "Ga", "Ga", "Ga", "Al", "N", "Al", "N", "Al", "N", "Al", "N", "Ga", "N", "Ga", "N", "Ga", "N", "Ga", "N", "Al", "N", "Al", "N", "Al", "N", "Al", "N", "Ga", "N", "Ga", "N", "Ga", "N", "Ga", "N", "Al", "N", "Al", "N", "Al", "N", "Al", "N", "Ga", "N", "Ga", "N", "Ga", "N", "Ga", "N", "Al", "N", "Al", "N", "Al", "N", "Al", "N", "Ga", "N", "Ga", "N", "Ga", "N", "Ga", "N", "Al", "N", "Al", "N", "Al", "N", "Al", "N", "Ga", "N", "Ga", "N", "Ga", "N", "Ga", "N", "Al", "Al", "Al", "Al", "N", "N", "N", "N", "N", "N", "N", "N", "Ga", "Ga", "Ga", "Ga", "Al", "Al", "Al", "Al", "N", "N", "N", "N", "N", "N", "N", "N", "Ga", "Ga", "Ga", "Ga", "Au", "Au", "Au", "Au", "Au", "Au", "Au", "Au", "Au", "Au", "Au", "Au", "Au", "Au", "Au", "Au", "Au", "Au", "Au", "Au", "Au", "Au", "Au", "Au", "Au", "Au", "Au", "Au", "Au", "Au", "Au", "Au", "Au"], "cartesian_positions_angstrom": [[-3.367, -6.761, -16.809], [-7.825, -8.918, -16.654], [-5.309, -4.712, -16.682], [-2.66, -0.613, -16.608], [-7.084, -2.582, -16.593], [-2.693, -4.28, -15.538], [-5.112, -8.377, -15.417], [-4.572, -2.137, -15.355], [-7.308, -6.588, -15.317], [-0.285, -0.268, -14.834], [-4.387, -5.742, -13.965], [-6.824, -4.46, -13.733], [-7.088, -9.847, -13.748], [-6.017, -2.214, -13.22], [-6.186, -7.551, -13.201], [-3.296, -8.339, -13.155], [-3.109, -3.163, -13.144], [-3.162, -5.119, -11.356], [-3.139, -7.003, -11.369], [-6.254, -1.794, -11.363], [-6.294, -6.992, -11.364], [-6.296, -5.109, -11.322], [-3.138, -1.914, -11.34], [-3.19, -0.047, -11.324], [-9.428, -10.124, -11.261], [-1.551, -2.551, -10.484], [-4.756, -9.61, -10.455], [-1.577, -4.521, -10.452], [-4.729, -4.515, -10.449], [-7.866, -7.646, -10.449], [-4.715, -7.645, -10.447], [-4.703, -2.55, -10.435], [-7.858, -9.6, -10.391], [-1.56, -1.894, -8.657], [-7.865, -5.095, -8.609], [-1.582, -0.004, -8.608], [-4.72, -5.096, -8.607], [-4.723, -6.987, -8.639], [-7.862, -6.984, -8.637], [-4.719, -1.891, -8.628], [-4.717, 0.0, -8.579], [-3.146, -4.515, -7.726], [-6.293, -4.515, -7.723], [-3.156, -9.612, -7.72], [-6.289, -9.615, -7.71], [-3.136, -2.55, -7.724], [-3.146, -7.645, -7.718], [-6.293, -7.648, -7.712], [-6.292, -2.552, -7.713], [-3.145, -5.088, -5.896], [-3.146, -6.983, -5.91], [-6.29, -5.089, -5.894], [-6.291, -6.983, -5.907], [-3.148, -10.186, -5.892], [-6.291, -1.885, -5.907], [-6.289, -10.189, -5.889], [-3.144, -1.888, -5.912], [-4.718, -7.645, -4.994], [-4.718, -9.611, -4.994], [-7.864, -7.645, -4.994], [-7.864, -9.611, -4.994], [-1.573, -2.548, -4.994], [-1.573, -4.514, -4.994], [-4.718, -2.548, -4.994], [-4.718, -4.514, -4.994], [-1.573, -5.086, -3.178], [-7.864, -6.978, -3.178], [-4.718, -5.086, -3.178], [-4.718, -6.978, -3.178], [-7.864, -10.184, -3.178], [-4.718, -1.881, -3.178], [-4.718, -10.184, -3.178], [-1.573, -1.881, -3.178], [-3.145, -7.645, -2.27], [-3.145, -9.611, -2.27], [-6.291, -7.645, -2.27], [-6.291, -9.611, -2.27], [-6.291, -2.548, -2.27], [-6.291, -4.514, -2.27], [-3.145, -2.548, -2.27], [-3.145, -4.514, -2.27], [-6.291, -5.086, -0.454], [-6.291, -6.978, -0.454], [-3.145, -5.086, -0.454], [-3.145, -6.978, -0.454], [-6.291, -10.184, -0.454], [-3.145, -1.881, -0.454], [-3.145, -10.184, -0.454], [-6.291, -1.881, -0.454], [-7.864, -7.645, 0.454], [-7.864, -9.611, 0.454], [-4.718, -7.645, 0.454], [-4.718, -9.611, 0.454], [-4.718, -2.548, 0.454], [-4.718, -4.514, 0.454], [-1.573, -2.548, 0.454], [-1.573, -4.514, 0.454], [-4.718, -5.086, 2.27], [-4.718, -6.978, 2.27], [-1.573, -5.086, 2.27], [-7.864, -6.978, 2.27], [-4.718, -10.184, 2.27], [-1.573, -1.881, 2.27], [-7.864, -10.184, 2.27], [-4.718, -1.881, 2.27], [-6.291, -7.645, 3.178], [-6.291, -9.611, 3.178], [-3.145, -7.645, 3.178], [-3.145, -9.611, 3.178], [-3.145, -2.548, 3.178], [-3.145, -4.514, 3.178], [-6.291, -2.548, 3.178], [-6.291, -4.514, 3.178], [-3.145, -5.086, 4.994], [-3.145, -6.978, 4.994], [-6.291, -5.086, 4.994], [-6.291, -6.978, 4.994], [-3.145, -10.184, 4.994], [-6.291, -1.881, 4.994], [-6.291, -10.184, 4.994], [-3.145, -1.881, 4.994], [-4.719, -7.643, 5.903], [-4.718, -9.606, 5.897], [-7.862, -7.642, 5.899], [-7.862, -9.605, 5.897], [-1.573, -2.543, 5.907], [-1.574, -4.506, 5.897], [-4.718, -2.545, 5.902], [-4.719, -4.509, 5.895], [-4.72, -5.079, 7.705], [-4.711, 0.018, 7.708], [-1.568, 0.018, 7.709], [-7.866, -5.074, 7.708], [-7.861, -6.972, 7.72], [-4.719, -1.877, 7.723], [-1.576, -1.879, 7.736], [-4.723, -6.977, 7.73], [-6.289, -4.504, 8.603], [-3.138, -9.605, 8.601], [-3.154, -4.504, 8.604], [-6.283, -9.604, 8.612], [-3.14, -7.649, 8.609], [-3.156, -2.548, 8.63], [-6.286, -2.544, 8.63], [-6.299, -7.646, 8.627], [-6.298, -5.061, 10.422], [-3.15, -5.064, 10.427], [-6.275, 0.03, 10.426], [-3.136, 0.028, 10.439], [-3.13, -6.948, 10.434], [-6.283, -1.854, 10.468], [-3.178, -1.86, 10.473], [-6.317, -6.948, 10.479], [-1.582, -4.428, 11.177], [-4.702, -9.524, 11.21], [-7.848, -9.567, 11.236], [-4.722, -4.479, 11.266], [-4.713, -7.614, 11.273], [-1.584, -2.52, 11.298], [-7.875, -7.655, 11.381], [-4.739, -2.542, 11.426], [-4.506, -0.396, 13.174], [-4.985, -5.521, 13.208], [-1.471, -4.605, 13.346], [-4.229, -9.376, 13.387], [-2.716, -6.998, 13.602], [-1.88, -1.742, 13.732], [-5.631, -2.827, 13.986], [-6.666, -8.108, 14.151], [-6.42, -5.548, 15.588], [-8.91, -9.564, 15.594], [-3.914, -1.454, 15.633], [-4.472, -7.513, 15.656], [-2.107, -3.609, 15.8], [-5.83, -3.082, 16.971], [-8.31, -7.11, 17.008], [-1.376, -0.988, 16.871], [-3.98, -5.139, 17.062], [-6.432, -9.182, 16.947], [-5.214, -0.612, 18.334], [-7.729, -4.705, 18.419], [-3.941, -8.766, 18.329], [-3.302, -2.622, 18.297], [-5.852, -6.758, 18.374], [-7.757, -8.364, 19.74], [-0.831, -2.227, 19.707], [-3.362, -6.335, 19.774], [-2.717, -0.182, 19.685], [-5.226, -4.266, 19.726], [-7.138, -5.906, 21.093], [-0.224, 0.248, 21.096], [-2.749, -3.876, 21.089], [-5.263, -7.914, 21.109], [-4.657, -1.827, 21.081]]}, "structure_relaxed_in_r2scan": {"lattice_angstrom": [[-6.291, 0.0, 0.0], [-3.145, -10.195, 0.0], [1.28, 5.244, 39.145]], "species": ["Au", "Au", "Au", "Au", "Au", "Au", "Au", "Au", "Au", "Au", "Au", "Au", "Au", "Ga", "Ga", "Au", "Au", "Al", "N", "N", "N", "Al", "N", "Al", "Al", "Ga", "N", "N", "N", "Ga", "Ga", "Ga", "N", "N", "Al", "Al", "Al", "N", "N", "N", "Al", "N", "N", "N", "N", "Ga", "Ga", "Ga", "Ga", "Al", "N", "Al", "N", "Al", "N", "Al", "N", "Ga", "N", "Ga", "N", "Ga", "N", "Ga", "N", "Al", "N", "Al", "N", "Al", "N", "Al", "N", "Ga", "N", "Ga", "N", "Ga", "N", "Ga", "N", "Al", "N", "Al", "N", "Al", "N", "Al", "N", "Ga", "N", "Ga", "N", "Ga", "N", "Ga", "N", "Al", "N", "Al", "N", "Al", "N", "Al", "N", "Ga", "N", "Ga", "N", "Ga", "N", "Ga", "N", "Al", "N", "Al", "N", "Al", "N", "Al", "N", "Ga", "N", "Ga", "N", "Ga", "N", "Ga", "N", "Al", "Al", "Al", "Al", "N", "N", "N", "N", "N", "N", "N", "N", "Ga", "Ga", "Ga", "Ga", "Al", "Al", "Al", "Al", "N", "N", "N", "N", "N", "N", "N", "N", "Ga", "Ga", "Ga", "Ga", "Au", "Au", "Au", "Au", "Au", "Au", "Au", "Au", "Au", "Au", "Au", "Au", "Au", "Au", "Au", "Au", "Au", "Au", "Au", "Au", "Au", "Au", "Au", "Au", "Au", "Au", "Au", "Au", "Au", "Au", "Au", "Au", "Au"], "cartesian_positions_angstrom": [[-3.338, -6.731, -16.878], [-7.818, -8.91, -16.645], [-5.277, -4.668, -16.736], [-2.623, -0.568, -16.67], [-7.026, -2.534, -16.579], [-2.67, -4.241, -15.59], [-5.084, -8.337, -15.447], [-4.52, -2.05, -15.349], [-7.277, -6.558, -15.363], [-0.306, -0.262, -14.785], [-4.346, -5.748, -14.011], [-6.835, -4.47, -13.707], [-7.042, -9.833, -13.758], [-5.983, -2.225, -13.232], [-6.197, -7.521, -13.218], [-3.318, -8.314, -13.144], [-3.181, -3.214, -13.143], [-3.162, -5.122, -11.347], [-3.135, -6.996, -11.327], [-6.251, -1.791, -11.369], [-6.295, -6.981, -11.367], [-6.306, -5.098, -11.318], [-3.133, -1.928, -11.346], [-3.196, -0.054, -11.358], [-9.431, -10.116, -11.28], [-1.548, -2.549, -10.491], [-4.764, -9.615, -10.455], [-1.581, -4.518, -10.431], [-4.737, -4.514, -10.44], [-7.861, -7.65, -10.447], [-4.719, -7.646, -10.451], [-4.7, -2.546, -10.44], [-7.857, -9.603, -10.391], [-1.559, -1.897, -8.652], [-7.866, -5.096, -8.609], [-1.585, -0.005, -8.621], [-4.724, -5.097, -8.612], [-4.726, -6.99, -8.63], [-7.857, -6.987, -8.625], [-4.718, -1.893, -8.622], [-4.719, -0.0, -8.592], [-3.15, -4.518, -7.718], [-6.293, -4.516, -7.714], [-3.157, -9.614, -7.718], [-6.29, -9.617, -7.707], [-3.135, -2.555, -7.727], [-3.147, -7.65, -7.722], [-6.292, -7.654, -7.711], [-6.291, -2.554, -7.716], [-3.146, -5.09, -5.896], [-3.146, -6.985, -5.909], [-6.291, -5.09, -5.894], [-6.291, -6.984, -5.903], [-3.148, -10.187, -5.896], [-6.291, -1.886, -5.906], [-6.289, -10.191, -5.892], [-3.143, -1.89, -5.912], [-4.718, -7.645, -4.994], [-4.718, -9.611, -4.994], [-7.864, -7.645, -4.994], [-7.864, -9.611, -4.994], [-1.573, -2.548, -4.994], [-1.573, -4.514, -4.994], [-4.718, -2.548, -4.994], [-4.718, -4.514, -4.994], [-1.573, -5.086, -3.178], [-7.864, -6.978, -3.178], [-4.718, -5.086, -3.178], [-4.718, -6.978, -3.178], [-7.864, -10.184, -3.178], [-4.718, -1.881, -3.178], [-4.718, -10.184, -3.178], [-1.573, -1.881, -3.178], [-3.145, -7.645, -2.27], [-3.145, -9.611, -2.27], [-6.291, -7.645, -2.27], [-6.291, -9.611, -2.27], [-6.291, -2.548, -2.27], [-6.291, -4.514, -2.27], [-3.145, -2.548, -2.27], [-3.145, -4.514, -2.27], [-6.291, -5.086, -0.454], [-6.291, -6.978, -0.454], [-3.145, -5.086, -0.454], [-3.145, -6.978, -0.454], [-6.291, -10.184, -0.454], [-3.145, -1.881, -0.454], [-3.145, -10.184, -0.454], [-6.291, -1.881, -0.454], [-7.864, -7.645, 0.454], [-7.864, -9.611, 0.454], [-4.718, -7.645, 0.454], [-4.718, -9.611, 0.454], [-4.718, -2.548, 0.454], [-4.718, -4.514, 0.454], [-1.573, -2.548, 0.454], [-1.573, -4.514, 0.454], [-4.718, -5.086, 2.27], [-4.718, -6.978, 2.27], [-1.573, -5.086, 2.27], [-7.864, -6.978, 2.27], [-4.718, -10.184, 2.27], [-1.573, -1.881, 2.27], [-7.864, -10.184, 2.27], [-4.718, -1.881, 2.27], [-6.291, -7.645, 3.178], [-6.291, -9.611, 3.178], [-3.145, -7.645, 3.178], [-3.145, -9.611, 3.178], [-3.145, -2.548, 3.178], [-3.145, -4.514, 3.178], [-6.291, -2.548, 3.178], [-6.291, -4.514, 3.178], [-3.145, -5.086, 4.994], [-3.145, -6.978, 4.994], [-6.291, -5.086, 4.994], [-6.291, -6.978, 4.994], [-3.145, -10.184, 4.994], [-6.291, -1.881, 4.994], [-6.291, -10.184, 4.994], [-3.145, -1.881, 4.994], [-4.72, -7.643, 5.906], [-4.718, -9.603, 5.893], [-7.862, -7.642, 5.903], [-7.862, -9.603, 5.894], [-1.573, -2.543, 5.908], [-1.573, -4.504, 5.892], [-4.718, -2.545, 5.904], [-4.719, -4.506, 5.89], [-4.721, -5.076, 7.704], [-4.712, 0.023, 7.711], [-1.569, 0.023, 7.71], [-7.867, -5.071, 7.707], [-7.86, -6.968, 7.722], [-4.721, -1.871, 7.722], [-1.576, -1.874, 7.732], [-4.724, -6.972, 7.731], [-6.291, -4.496, 8.593], [-3.14, -9.596, 8.596], [-3.154, -4.495, 8.592], [-6.282, -9.594, 8.606], [-3.14, -7.642, 8.617], [-3.156, -2.541, 8.633], [-6.288, -2.539, 8.634], [-6.298, -7.64, 8.64], [-6.298, -5.046, 10.419], [-3.152, -5.05, 10.42], [-6.274, 0.045, 10.428], [-3.136, 0.045, 10.44], [-3.124, -6.935, 10.432], [-6.286, -1.841, 10.464], [-3.177, -1.845, 10.464], [-6.315, -6.936, 10.488], [-1.584, -4.408, 11.16], [-4.699, -9.495, 11.204], [-7.85, -9.554, 11.228], [-4.723, -4.445, 11.237], [-4.704, -7.588, 11.298], [-1.585, -2.509, 11.301], [-7.872, -7.649, 11.41], [-4.739, -2.52, 11.438], [-4.523, -0.413, 13.169], [-4.968, -5.462, 13.193], [-1.536, -4.606, 13.32], [-4.305, -9.393, 13.383], [-2.767, -7.022, 13.614], [-1.901, -1.778, 13.728], [-5.633, -2.829, 14.008], [-6.722, -8.11, 14.16], [-6.413, -5.548, 15.537], [-8.932, -9.575, 15.564], [-3.915, -1.433, 15.644], [-4.51, -7.555, 15.67], [-2.107, -3.643, 15.811], [-5.843, -3.101, 16.963], [-8.314, -7.092, 16.968], [-1.377, -0.996, 16.834], [-4.01, -5.154, 17.031], [-6.463, -9.185, 16.95], [-5.216, -0.642, 18.314], [-7.735, -4.729, 18.418], [-3.929, -8.778, 18.304], [-3.287, -2.626, 18.247], [-5.856, -6.776, 18.36], [-7.743, -8.388, 19.692], [-0.808, -2.253, 19.66], [-3.347, -6.366, 19.747], [-2.694, -0.194, 19.655], [-5.197, -4.288, 19.681], [-7.084, -5.954, 21.065], [-0.161, 0.211, 21.071], [-2.696, -3.922, 21.038], [-5.212, -7.956, 21.084], [-4.618, -1.879, 21.046]]}}, {"contact_face": "(311)", "contact_strains_percent": [-3.5, -5.7], "area_angstrom2": 64.1, "formula": "Al36Au47Ga37N72", "electron_barrier_eV": 2.19, "hole_barrier_eV": 1.99, "interface_energy_J_per_m2": 1.73, "rough_electron_barrier_at_the_opposite_face_eV": 1.88, "k_mesh": [4, 4, 1], "largest_force_eV_per_angstrom": 0.066, "relaxation_settled": true, "thickest_mixed_layer_angstrom": 0.0, "contact_atoms": 47, "contact_atoms_over_3.6_angstrom_from_the_semiconductors": 31, "structure_from_the_learned_potential": {"lattice_angstrom": [[-6.291, 0.0, 0.0], [-3.145, -10.195, 0.0], [0.589, 3.426, 38.704]], "species": ["Au", "Au", "Au", "Au", "Au", "Au", "Au", "Au", "Au", "Au", "Au", "Au", "Au", "Au", "Ga", "N", "Al", "Al", "N", "N", "Al", "N", "Al", "Ga", "Ga", "N", "N", "N", "Ga", "N", "Ga", "Al", "N", "N", "Al", "Al", "Al", "N", "N", "N", "N", "N", "N", "Ga", "Ga", "Ga", "Ga", "Al", "N", "Al", "N", "Al", "N", "Al", "N", "Ga", "N", "Ga", "N", "Ga", "N", "Ga", "N", "Al", "N", "Al", "N", "Al", "N", "Al", "N", "Ga", "N", "Ga", "N", "Ga", "N", "Ga", "N", "Al", "N", "Al", "N", "Al", "N", "Al", "N", "Ga", "N", "Ga", "N", "Ga", "N", "Ga", "N", "Al", "N", "Al", "N", "Al", "N", "Al", "N", "Ga", "N", "Ga", "N", "Ga", "N", "Ga", "N", "Al", "N", "Al", "N", "Al", "N", "Al", "N", "Ga", "N", "Ga", "N", "Ga", "N", "Ga", "N", "Al", "Al", "Al", "Al", "N", "N", "N", "N", "N", "N", "N", "N", "Ga", "Ga", "Ga", "Ga", "Al", "Al", "Al", "Al", "N", "N", "N", "N", "N", "N", "N", "N", "Ga", "Ga", "Ga", "Ga", "Au", "Au", "Au", "Au", "Au", "Au", "Au", "Au", "Au", "Au", "Au", "Au", "Au", "Au", "Au", "Au", "Au", "Au", "Au", "Au", "Au", "Au", "Au", "Au", "Au", "Au", "Au", "Au", "Au", "Au", "Au", "Au", "Au"], "cartesian_positions_angstrom": [[-7.832, -6.486, -16.311], [-0.925, -0.436, -16.273], [-5.499, -2.527, -16.087], [-6.059, -8.573, -16.055], [-3.26, -4.101, -15.821], [-4.122, -6.709, -15.138], [-3.345, -1.101, -15.086], [-5.494, -4.646, -13.814], [-1.788, -5.382, -13.782], [-8.09, -9.706, -13.604], [-4.654, -9.804, -13.592], [-6.238, -2.051, -13.522], [-6.312, -7.556, -13.488], [-3.185, -3.123, -13.182], [-3.087, -7.628, -13.112], [-3.152, -1.893, -11.358], [-3.141, -0.028, -11.344], [-6.289, -5.126, -11.326], [-6.3, -1.881, -11.327], [-3.156, -6.959, -11.328], [-3.117, -5.068, -11.306], [-6.298, -6.985, -11.312], [-6.297, -0.034, -11.294], [-4.726, -2.555, -10.475], [-1.575, -2.551, -10.474], [-4.714, -4.518, -10.453], [-7.857, -9.61, -10.443], [-4.727, -9.606, -10.434], [-4.739, -7.649, -10.441], [-1.551, -4.51, -10.426], [-7.854, -7.651, -10.435], [-4.717, -5.094, -8.609], [-4.72, -1.896, -8.641], [-1.575, -1.894, -8.639], [-4.716, -0.007, -8.605], [-1.575, -0.006, -8.6], [-7.856, -5.094, -8.599], [-4.718, -6.988, -8.626], [-7.868, -6.988, -8.623], [-3.144, -4.516, -7.72], [-3.145, -9.615, -7.72], [-6.292, -9.614, -7.717], [-6.286, -4.515, -7.715], [-3.147, -2.552, -7.723], [-6.292, -2.55, -7.722], [-3.148, -7.651, -7.711], [-6.292, -7.65, -7.711], [-3.145, -5.088, -5.894], [-3.146, -6.983, -5.902], [-6.289, -5.088, -5.892], [-6.291, -6.983, -5.902], [-3.145, -10.189, -5.893], [-6.291, -1.887, -5.906], [-6.291, -10.189, -5.892], [-3.146, -1.887, -5.907], [-4.718, -7.645, -4.994], [-4.718, -9.611, -4.994], [-7.864, -7.645, -4.994], [-7.864, -9.611, -4.994], [-1.573, -2.548, -4.994], [-1.573, -4.514, -4.994], [-4.718, -2.548, -4.994], [-4.718, -4.514, -4.994], [-1.573, -5.086, -3.178], [-7.864, -6.978, -3.178], [-4.718, -5.086, -3.178], [-4.718, -6.978, -3.178], [-7.864, -10.184, -3.178], [-4.718, -1.881, -3.178], [-4.718, -10.184, -3.178], [-1.573, -1.881, -3.178], [-3.145, -7.645, -2.27], [-3.145, -9.611, -2.27], [-6.291, -7.645, -2.27], [-6.291, -9.611, -2.27], [-6.291, -2.548, -2.27], [-6.291, -4.514, -2.27], [-3.145, -2.548, -2.27], [-3.145, -4.514, -2.27], [-6.291, -5.086, -0.454], [-6.291, -6.978, -0.454], [-3.145, -5.086, -0.454], [-3.145, -6.978, -0.454], [-6.291, -10.184, -0.454], [-3.145, -1.881, -0.454], [-3.145, -10.184, -0.454], [-6.291, -1.881, -0.454], [-7.864, -7.645, 0.454], [-7.864, -9.611, 0.454], [-4.718, -7.645, 0.454], [-4.718, -9.611, 0.454], [-4.718, -2.548, 0.454], [-4.718, -4.514, 0.454], [-1.573, -2.548, 0.454], [-1.573, -4.514, 0.454], [-4.718, -5.086, 2.27], [-4.718, -6.978, 2.27], [-1.573, -5.086, 2.27], [-7.864, -6.978, 2.27], [-4.718, -10.184, 2.27], [-1.573, -1.881, 2.27], [-7.864, -10.184, 2.27], [-4.718, -1.881, 2.27], [-6.291, -7.645, 3.178], [-6.291, -9.611, 3.178], [-3.145, -7.645, 3.178], [-3.145, -9.611, 3.178], [-3.145, -2.548, 3.178], [-3.145, -4.514, 3.178], [-6.291, -2.548, 3.178], [-6.291, -4.514, 3.178], [-3.145, -5.086, 4.994], [-3.145, -6.978, 4.994], [-6.291, -5.086, 4.994], [-6.291, -6.978, 4.994], [-3.145, -10.184, 4.994], [-6.291, -1.881, 4.994], [-6.291, -10.184, 4.994], [-3.145, -1.881, 4.994], [-4.717, -7.644, 5.898], [-4.717, -9.606, 5.896], [-7.865, -7.643, 5.902], [-7.864, -9.606, 5.896], [-1.573, -2.546, 5.9], [-1.573, -4.509, 5.892], [-4.718, -2.545, 5.9], [-4.719, -4.508, 5.894], [-7.863, -5.082, 7.703], [-4.718, -5.079, 7.706], [-4.716, 0.018, 7.708], [-1.567, 0.015, 7.709], [-4.716, -6.975, 7.723], [-1.575, -1.879, 7.725], [-4.72, -1.879, 7.727], [-7.869, -6.979, 7.733], [-3.141, -4.508, 8.596], [-6.287, -9.605, 8.599], [-6.295, -4.506, 8.6], [-3.14, -9.605, 8.613], [-6.286, -7.648, 8.616], [-3.147, -2.549, 8.624], [-6.295, -2.549, 8.621], [-3.154, -7.649, 8.632], [-3.149, -5.065, 10.415], [-3.141, 0.031, 10.42], [-6.292, -5.064, 10.424], [-6.283, 0.029, 10.441], [-6.276, -6.95, 10.444], [-3.154, -1.856, 10.464], [-6.308, -1.86, 10.46], [-3.179, -6.955, 10.487], [-4.719, -4.433, 11.174], [-7.855, -9.518, 11.215], [-4.712, -9.581, 11.24], [-1.577, -4.466, 11.253], [-7.862, -7.604, 11.294], [-4.731, -2.53, 11.326], [-1.59, -2.542, 11.374], [-4.74, -7.662, 11.397], [-1.511, -0.555, 13.116], [-7.898, -5.559, 13.163], [-4.405, -4.797, 13.284], [-7.326, -9.459, 13.354], [-5.133, -1.766, 13.77], [-5.676, -7.159, 13.745], [-2.624, -2.81, 14.27], [-3.497, -8.621, 14.486], [-6.377, -3.853, 14.99], [-7.925, -6.878, 15.523], [-0.906, -1.12, 15.728], [-6.101, -9.215, 15.712], [-3.715, -4.954, 15.829], [-6.136, -5.483, 17.189], [-3.741, -1.511, 16.787], [-4.211, -7.484, 17.045], [-1.756, -3.418, 17.181], [-8.596, -9.525, 16.959], [-6.756, -7.94, 18.391], [-4.238, -3.791, 18.474], [-4.886, -9.995, 18.282], [-2.371, -5.886, 18.446], [-6.105, -1.783, 18.365], [-4.234, -0.193, 19.726], [-4.861, -6.283, 19.824], [-2.308, -2.162, 19.837], [-2.949, -8.338, 19.747], [-6.728, -4.232, 19.818], [-4.77, -2.556, 21.177], [-5.479, -8.81, 20.987], [-2.937, -4.696, 21.16], [-0.41, -0.565, 21.165], [-7.323, -6.716, 21.194]]}, "structure_relaxed_in_r2scan": {"lattice_angstrom": [[-6.291, 0.0, 0.0], [-3.145, -10.195, 0.0], [0.602, 3.445, 38.697]], "species": ["Au", "Au", "Au", "Au", "Au", "Au", "Au", "Au", "Au", "Au", "Au", "Au", "Au", "Au", "Ga", "N", "Al", "Al", "N", "N", "Al", "N", "Al", "Ga", "Ga", "N", "N", "N", "Ga", "N", "Ga", "Al", "N", "N", "Al", "Al", "Al", "N", "N", "N", "N", "N", "N", "Ga", "Ga", "Ga", "Ga", "Al", "N", "Al", "N", "Al", "N", "Al", "N", "Ga", "N", "Ga", "N", "Ga", "N", "Ga", "N", "Al", "N", "Al", "N", "Al", "N", "Al", "N", "Ga", "N", "Ga", "N", "Ga", "N", "Ga", "N", "Al", "N", "Al", "N", "Al", "N", "Al", "N", "Ga", "N", "Ga", "N", "Ga", "N", "Ga", "N", "Al", "N", "Al", "N", "Al", "N", "Al", "N", "Ga", "N", "Ga", "N", "Ga", "N", "Ga", "N", "Al", "N", "Al", "N", "Al", "N", "Al", "N", "Ga", "N", "Ga", "N", "Ga", "N", "Ga", "N", "Al", "Al", "Al", "Al", "N", "N", "N", "N", "N", "N", "N", "N", "Ga", "Ga", "Ga", "Ga", "Al", "Al", "Al", "Al", "N", "N", "N", "N", "N", "N", "N", "N", "Ga", "Ga", "Ga", "Ga", "Au", "Au", "Au", "Au", "Au", "Au", "Au", "Au", "Au", "Au", "Au", "Au", "Au", "Au", "Au", "Au", "Au", "Au", "Au", "Au", "Au", "Au", "Au", "Au", "Au", "Au", "Au", "Au", "Au", "Au", "Au", "Au", "Au"], "cartesian_positions_angstrom": [[-7.896, -6.509, -16.365], [-0.995, -0.461, -16.346], [-5.579, -2.555, -16.1], [-6.078, -8.562, -16.067], [-3.273, -4.051, -15.833], [-4.143, -6.678, -15.159], [-3.413, -1.108, -15.152], [-5.474, -4.642, -13.765], [-1.784, -5.372, -13.834], [-8.111, -9.719, -13.607], [-4.662, -9.823, -13.644], [-6.312, -2.069, -13.534], [-6.27, -7.557, -13.456], [-3.154, -3.095, -13.196], [-3.074, -7.596, -13.136], [-3.144, -1.876, -11.356], [-3.131, -0.019, -11.343], [-6.279, -5.117, -11.324], [-6.3, -1.869, -11.317], [-3.154, -6.959, -11.335], [-3.111, -5.061, -11.324], [-6.296, -6.964, -11.282], [-6.293, -0.03, -11.288], [-4.72, -2.541, -10.488], [-1.574, -2.538, -10.475], [-4.7, -4.507, -10.446], [-7.85, -9.601, -10.434], [-4.72, -9.596, -10.422], [-4.738, -7.64, -10.44], [-1.548, -4.5, -10.43], [-7.851, -7.642, -10.436], [-4.711, -5.09, -8.616], [-4.717, -1.893, -8.64], [-1.573, -1.89, -8.631], [-4.712, -0.004, -8.61], [-1.574, -0.002, -8.603], [-7.854, -5.089, -8.61], [-4.712, -6.983, -8.62], [-7.868, -6.983, -8.618], [-3.14, -4.513, -7.718], [-3.142, -9.614, -7.717], [-6.29, -9.61, -7.712], [-6.283, -4.514, -7.716], [-3.146, -2.551, -7.726], [-6.289, -2.549, -7.726], [-3.145, -7.65, -7.711], [-6.29, -7.646, -7.715], [-3.145, -5.088, -5.898], [-3.146, -6.983, -5.901], [-6.289, -5.088, -5.897], [-6.291, -6.983, -5.904], [-3.144, -10.19, -5.896], [-6.29, -1.888, -5.908], [-6.291, -10.189, -5.895], [-3.146, -1.888, -5.907], [-4.718, -7.645, -4.994], [-4.718, -9.611, -4.994], [-7.864, -7.645, -4.994], [-7.864, -9.611, -4.994], [-1.573, -2.548, -4.994], [-1.573, -4.514, -4.994], [-4.718, -2.548, -4.994], [-4.718, -4.514, -4.994], [-1.573, -5.086, -3.178], [-7.864, -6.978, -3.178], [-4.718, -5.086, -3.178], [-4.718, -6.978, -3.178], [-7.864, -10.184, -3.178], [-4.718, -1.881, -3.178], [-4.718, -10.184, -3.178], [-1.573, -1.881, -3.178], [-3.145, -7.645, -2.27], [-3.145, -9.611, -2.27], [-6.291, -7.645, -2.27], [-6.291, -9.611, -2.27], [-6.291, -2.548, -2.27], [-6.291, -4.514, -2.27], [-3.145, -2.548, -2.27], [-3.145, -4.514, -2.27], [-6.291, -5.086, -0.454], [-6.291, -6.978, -0.454], [-3.145, -5.086, -0.454], [-3.145, -6.978, -0.454], [-6.291, -10.184, -0.454], [-3.145, -1.881, -0.454], [-3.145, -10.184, -0.454], [-6.291, -1.881, -0.454], [-7.864, -7.645, 0.454], [-7.864, -9.611, 0.454], [-4.718, -7.645, 0.454], [-4.718, -9.611, 0.454], [-4.718, -2.548, 0.454], [-4.718, -4.514, 0.454], [-1.573, -2.548, 0.454], [-1.573, -4.514, 0.454], [-4.718, -5.086, 2.27], [-4.718, -6.978, 2.27], [-1.573, -5.086, 2.27], [-7.864, -6.978, 2.27], [-4.718, -10.184, 2.27], [-1.573, -1.881, 2.27], [-7.864, -10.184, 2.27], [-4.718, -1.881, 2.27], [-6.291, -7.645, 3.178], [-6.291, -9.611, 3.178], [-3.145, -7.645, 3.178], [-3.145, -9.611, 3.178], [-3.145, -2.548, 3.178], [-3.145, -4.514, 3.178], [-6.291, -2.548, 3.178], [-6.291, -4.514, 3.178], [-3.145, -5.086, 4.994], [-3.145, -6.978, 4.994], [-6.291, -5.086, 4.994], [-6.291, -6.978, 4.994], [-3.145, -10.184, 4.994], [-6.291, -1.881, 4.994], [-6.291, -10.184, 4.994], [-3.145, -1.881, 4.994], [-4.716, -7.645, 5.902], [-4.716, -9.606, 5.896], [-7.865, -7.644, 5.907], [-7.863, -9.605, 5.896], [-1.573, -2.546, 5.906], [-1.572, -4.508, 5.891], [-4.718, -2.545, 5.907], [-4.718, -4.506, 5.892], [-7.86, -5.08, 7.704], [-4.715, -5.076, 7.706], [-4.713, 0.019, 7.712], [-1.565, 0.016, 7.711], [-4.712, -6.973, 7.722], [-1.572, -1.878, 7.73], [-4.718, -1.878, 7.733], [-7.867, -6.978, 7.735], [-3.138, -4.503, 8.588], [-6.282, -9.602, 8.596], [-6.29, -4.5, 8.592], [-3.138, -9.603, 8.61], [-6.282, -7.648, 8.621], [-3.143, -2.546, 8.638], [-6.293, -2.547, 8.638], [-3.152, -7.65, 8.64], [-3.144, -5.06, 10.41], [-3.132, 0.036, 10.424], [-6.282, -5.059, 10.419], [-6.278, 0.034, 10.445], [-6.268, -6.945, 10.44], [-3.146, -1.853, 10.473], [-6.308, -1.859, 10.476], [-3.178, -6.952, 10.487], [-4.709, -4.425, 11.16], [-7.845, -9.501, 11.196], [-4.706, -9.565, 11.238], [-1.569, -4.466, 11.235], [-7.854, -7.596, 11.298], [-4.725, -2.53, 11.344], [-1.591, -2.548, 11.412], [-4.735, -7.655, 11.412], [-1.463, -0.513, 13.117], [-7.887, -5.595, 13.133], [-4.422, -4.818, 13.275], [-7.384, -9.462, 13.347], [-5.101, -1.828, 13.804], [-5.669, -7.18, 13.762], [-2.572, -2.844, 14.136], [-3.479, -8.572, 14.527], [-6.442, -3.932, 14.976], [-7.91, -6.797, 15.541], [-0.883, -1.145, 15.686], [-6.127, -9.224, 15.697], [-3.749, -4.876, 15.842], [-6.118, -5.448, 17.243], [-3.845, -1.583, 16.582], [-4.228, -7.494, 17.073], [-1.774, -3.375, 17.2], [-8.607, -9.53, 16.94], [-6.778, -7.952, 18.368], [-4.227, -3.761, 18.488], [-4.951, -10.044, 18.193], [-2.377, -5.883, 18.401], [-6.112, -1.78, 18.324], [-4.284, -0.207, 19.714], [-4.891, -6.294, 19.808], [-2.329, -2.136, 19.831], [-2.972, -8.345, 19.703], [-6.743, -4.215, 19.806], [-4.794, -2.547, 21.165], [-5.534, -8.811, 20.921], [-2.987, -4.691, 21.128], [-0.443, -0.56, 21.122], [-7.35, -6.682, 21.183]]}}], "notes_on_the_results": {"notes": ["the search could add or remove atoms at the chemical potentials given, as if from a reservoir, and the interface energy includes what that gained; had the two crystals been their only source, with pure elements left over or the alloy's proportions shifted, the same cells would give 1.81 J/m², or less if those elements reacted in turn"]}, "run_times": ["structure search with the learned potential PET-MAD, 2 runs (192 to 194 atoms): 630 to 901 s each on 16 vCPUs (AMD EPYC).", "r²SCAN relaxation in our DFT code, 2 runs (192 to 194 atoms): 301 to 304 s each on 16 vCPUs (AMD EPYC).", "r²SCAN single point in our DFT code (194 atoms): 984 s on 16 vCPUs (AMD EPYC).", "r²SCAN single point in our DFT code (192 atoms): 381 s on 16 vCPUs (AMD EPYC)."]}